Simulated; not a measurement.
{"formula": "CsAlP2SeS6", "space_group": "C2", "property": "Bader charges", "method": {"name": "r²SCAN+rVV10, with Bader's analysis of the density", "program": "our DFT code", "known_error": "In our tests on over 100 crystals, our DFT code's and VASP's mean charges of an element differed by 0.01 e in the median, and by about 0.3 e at most, in perchlorates, where our DFT code's match a calculation with all the electrons."}, "notes": ["A Bader charge is not an oxidation state: in a salt it's usually smaller, and in an alloy it also counts how the atoms share the space.", "Our own script averages the atoms' charges, and gives any maximum of the density on a bond between two like atoms of a non-metal or metalloid to those atoms.", "The remaining notes are on the crystal's structure and ground state.", "The gap in r²SCAN+rVV10 is typically 20 to 30% too narrow, by our tests."], "values": {"mean_charges_e": {"Cs": 0.85, "Al": 2.36, "P": 1.42, "Se": -0.27, "S": -0.96}, "mean_basin_volumes_Å3": {"Cs": 37.8, "Al": 4.7, "P": 11.0, "Se": 28.1, "S": 31.1}}, "structure": {"cell": {"a": 8.739, "b": 9.493, "c": 6.872, "beta": 96.87}, "sites": [["Cs", "2a", 0, 0, 0], ["Al", "2b", 0, 0.6027, 0.5], ["P", "4c", 0.2052, 0.2526, 0.5755], ["Se", "2b", 0, 0.1043, 0.5], ["S", "4c", 0.1402, 0.4276, 0.7115], ["S", "4c", 0.1554, 0.6315, 0.2344], ["S", "4c", 0.1803, 0.7755, 0.6613]], "relaxed_in": "r²SCAN+rVV10", "starting_structure": "a calculated one from the Open Quantum Materials Database"}, "ground_state": {"method": "r²SCAN+rVV10", "program": "our DFT code", "energy_above_hull_meV_per_atom": 0, "magnetic_order": "none"}, "run_times": {"this_property": ["Our DFT code, r²SCAN+rVV10 single point with Bader charges (11 atoms, 150 k-points): 14 s on 16 vCPUs (Intel Xeon)."]}}